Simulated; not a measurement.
{"formula": "Fe4Co8Al3Si", "space_group": "R-3m", "property": "electric field gradients and quadrupole couplings", "method": {"name": "r²SCAN", "program": "dft", "known_error": "In our tests on 74 crystals, none a known magnet or with a U, 83 quadrupole couplings lay typically 10% from the measured ones, but small ones can be far off, and in four salts with nearly degenerate d orbitals Fe's Mössbauer splittings were mostly 1.6 to 3 times too large."}, "notes": ["The gradients are for atoms at rest. Vzz is the tensor's principal value of largest size. A coupling is the size of eQVzz/h, for the isotope's tabulated quadrupole moment Q (Stone, IAEA, INDC(NDS)-0833, 2021). A site's number counts its element's sites in the structure's order.", "The gradients are those of the magnetic state, whose order, uneven filling of the orbitals or slight distortion can give a site a gradient or an asymmetry that the structure's symmetry forbids. Where it makes a site's atoms differ, the largest is given. An NQR line leaves out the hyperfine field of that order, which would split it.", "The remaining notes are on the crystal's structure and ground state.", "r²SCAN can give a metal moments that are too large, or that the real one lacks, and can choose the wrong order."], "caution": "Some of these results are doubtful; see the notes after them.", "values": {"sites": {"Fe1": {"Vzz_1e21_V_per_m2": -0.47, "asymmetry": 0.0}, "Fe2": {"Vzz_1e21_V_per_m2": 0.58, "asymmetry": 0.0}, "Co1": {"Vzz_1e21_V_per_m2": 0.25, "asymmetry": 0.0, "isotope": "59Co", "quadrupole_coupling_size_MHz": 2.51, "highest_NQR_line_MHz": 0.539}, "Co2": {"Vzz_1e21_V_per_m2": -0.77, "asymmetry": 0.0, "isotope": "59Co", "quadrupole_coupling_size_MHz": 7.87, "highest_NQR_line_MHz": 1.69}, "Co3": {"Vzz_1e21_V_per_m2": 0.14, "asymmetry": 0.0, "isotope": "59Co", "quadrupole_coupling_size_MHz": 1.47, "highest_NQR_line_MHz": 0.315}, "Co4": {"Vzz_1e21_V_per_m2": 0.33, "asymmetry": 0.0, "isotope": "59Co", "quadrupole_coupling_size_MHz": 3.37, "highest_NQR_line_MHz": 0.722}, "Al1": {"Vzz_1e21_V_per_m2": 0.11, "asymmetry": 0.0, "Vzz_axis": "along c (towards a neighbouring Co)", "isotope": "27Al", "quadrupole_coupling_size_MHz": 0.395, "highest_NQR_line_MHz": 0.119}, "Al2": {"Vzz_1e21_V_per_m2": 0.05, "asymmetry": 0.0, "Vzz_axis": "along c (towards a neighbouring Co)", "isotope": "27Al", "quadrupole_coupling_size_MHz": 0.162, "highest_NQR_line_MHz": 0.049}, "Si": {"Vzz_1e21_V_per_m2": -0.62, "asymmetry": 0.0}}}, "structure": {"cell": {"a": 3.99, "c": 39.101}, "sites": [["Fe", "6c", 0, 0, 0.1248], ["Fe", "6c", 0, 0, 0.3752], ["Co", "6c", 0, 0, 0.0629], ["Co", "6c", 0, 0, 0.1863], ["Co", "6c", 0, 0, 0.3124], ["Co", "6c", 0, 0, 0.4393], ["Al", "3a", 0, 0, 0], ["Al", "6c", 0, 0, 0.2497], ["Si", "3b", 0, 0, 0.5]], "relaxed_in": "r²SCAN", "starting_structure": "a guess, made by putting other elements into another crystal's structure, and relaxing or resizing it with learned potentials"}, "ground_state": {"method": "r²SCAN", "program": "dft", "energy_above_hull_meV_per_atom": 0, "magnetic_order": "ferromagnetic"}, "notes_on_the_results": {"notes": ["At Al1, a coarser mesh of k-points changes the gradient by 11%.", "By Löwdin's projections, Al1's p orbital along the axis of Vzz holds 0.94 electrons, and the two across it 0.94 each on average; Al2's p orbital along the axis of Vzz holds 0.95 electrons, and the two across it 0.94 each on average. These counts move charge from anions to cations, so they compare only between sites with like neighbours, and to about 0.03 electron. In our tests an imbalance of under 0.2 electron followed the gradient poorly.", "At Fe1, Fe2, Co1, Co2, Co3, Co4 and Si, a coarser mesh of k-points may change the gradient by up to a quarter, or by 0.04 × 10²¹ V/m² where it is small."]}, "run_times": {"this_property": ["r²SCAN single point with electric field gradients, 2 runs (16 atoms, spin-polarised): 37 s (675 k-points) and 52 s (1,024 k-points) on 16 vCPUs (AMD EPYC).", "r²SCAN single point (16 atoms, 1,352 k-points, spin-polarised): 90 s on 16 vCPUs (AMD EPYC).", "Together these used 48 vCPU-minutes."]}}